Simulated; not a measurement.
{"property": "hyperfine couplings of a paramagnetic defect, as ESR and ENDOR would see them", "host": "4H-SiC", "formula": "SiC", "defect": "F on a site of C next to a vacancy of Si", "symbol": "F_C–v_Si", "charge": 2, "spin_S": "3/2", "lies_on": "the hexagonal site of Si and the quasi-cubic site of C", "method": "Every coupling is calculated by DFT, and not measured, in the plane-wave PAW program VASP 6.6.1 (a patched build), with the tensors as in Szász, Hornos, Marsman and Gali (Phys. Rev. B 88, 075202). Each is under its method's name: the screened hybrid HSE06; DD-PBE0, an unscreened hybrid with a share of 1/ε∞ = 0.151 of exact exchange (with ε∞ from r²SCAN in our DFT code); the meta-GGA r²SCAN; or the GGA PBEsol. With less exact exchange a trapped carrier tends to spread further. The cell has 160 sites, on r²SCAN's lattice from our DFT code, with the Γ point alone, a cutoff of 400 eV and the PAW files C, F and Si_GW. The starting structure and the spin came from an earlier search over sites, shapes and spins, in r²SCAN and HSE06 in our DFT code. HSE06 relaxed it at that spin, aiming at forces under 0.05 eV/Å. Each method was then made self-consistent at that one structure and spin, from HSE06's orbitals. To show the one k-point's error, which is probably smaller in the hybrids, PBEsol was also run on a 2×2×2 Monkhorst–Pack mesh. The contact term includes VASP's perturbative term for the core's polarisation at C and F, which VASP finds with a GGA's potential in every method. It leaves out the frozen core's polarisation at Si. The calculation is scalar-relativistic, with no spin–orbit coupling, and so has no g shift and no orbital term. It has no vibrations either. Nuclear spins, moments and abundances are from EasySpin's table, after Stone (IAEA INDC(NDS)-0658 and 0650).", "lab_check": "For nuclei other than transition-metal guests' own, the method passed its check against 73 measured couplings of 45 centres: HSE06's median error in a coupling's size was 7%, with 65 within 30%. DD-PBE0's was 7%, r²SCAN's 10% and PBEsol's 19%. HSE06's median error in 16 measured quadrupole couplings' sizes was 8%, and 58 of 71 centres had the point group of their source's model. Signs weren't checked, and many of the measured values were read from abstracts or from others' tables. Another 8 measured centres have no finished calculation.", "known_error": "In tests in HSE06 on a few centres, the largest coupling of the atom with the most spin changed by up to 7% in a cell twice as large (5 centres, in SiC, AlN, Si₃N₄ and HfO₂), by up to 3% with a higher cutoff and finer grids (9 centres), and by under 1% when relaxed further (10). In the first two of those tests, weaker couplings changed by up to 11% and 6%. All of those were at the Γ point. For five more centres in smaller cells of InGaZnO₄, In₂O₃ and ZnO, three of them at a mean-value point, the higher cutoff and finer grids changed none by over 4%. In narrower gaps the spin reaches further, and the errors are larger: for Se⁺ in Si, in PBEsol, 512 sites on a mesh changed the nearest Si's coupling by about 20%, and a weaker one by over a factor of two. Each PAW file was tested on a few small radicals or free ions, against all-electron X2C in PySCF in the same functional, with the coupling's operator by our own code. Each isotope below has VASP's error in a for the worst test with s-like spin, and for the worst with pure p or d spin, whose a comes from polarisation alone, where there was such a test. Those errors are percentages of the all-electron HSE06 value, and a positive one lies on the side away from zero. With p or d spin, much of r²SCAN's and PBEsol's difference from HSE06 in a is this error in the core's treatment, so b and the atoms' spins compare the functionals more fairly. The field gradients weren't tested in that way. Quadrupole couplings of B, Zn, Ga, Ge and In may be somewhat off. Searching 61 defects again, with three times the random moves, found a lower state at 7 of their 183 stable charges (4%).", "definitions": "Couplings are for H = S·A·I, with the state's whole spin S, and include the sign of the isotope's magnetic moment. The isotropic part a is the contact term. The axial part b is half of the dipolar principal value of largest size, so an axial tensor has a + 2b along its axis and a − b across it. At g = 2, 28.0 MHz splits a line by 1 mT. Vzz is the electric field gradient's principal value of largest size, and η is |Vxx − Vyy|/|Vzz|. In the methods other than HSE06, b and Vzz are from the principal values whose axes lie nearest to HSE06's. An atom's spin is the net spin, in electrons, of all the space that is nearer to it than to any other atom, so a vacancy's is shared among its neighbours. The parts by angular momentum are those within its PAW sphere, which misses much of a diffuse orbital and can take in some of a neighbour's. Places are in Å from the defect's middle. They and the axes are in the Cartesian frame of the primitive cell below. A small v is a vacancy.", "notes": ["The search's lowest state has opposed spins, whose couplings one determinant can't give, so the state with those spins parallel is given by our choice.", "Another state, with Sz = 1/2, was relaxed too, and in HSE06 lies 0.19 eV below this one, so this isn't HSE06's ground state. That one has opposed spins, and so is a mixture of spin states, whose own energies usually lie further apart."], "structure_in_HSE06": {"in_words": "One F lies 0.32 Å from a 4-fold site of C, with 2 Si at 1.89 to 1.90 Å. A 4-fold site of Si is empty, 2.10 Å from the F.", "atoms_as_element_x_y_z_spin": ["F 0.89 -0.51 -0.23 0.02", "Si 0.67 -2.31 0.31 0.00", "Si 2.35 0.57 0.31 0.00", "C -0.89 2.50 -0.48 0.77", "C -2.61 -0.48 -0.48 0.77", "C -0.88 0.51 2.35 0.77", "Si 0.65 -0.37 -2.77 0.00"]}, "spin_on_all_atoms_by_element": {"HSE06": {"C": 2.81, "F": 0.02, "Si": 0.17}, "DD-PBE0": {"C": 2.79, "F": 0.02, "Si": 0.19}, "r²SCAN": {"C": 2.84, "F": 0.02, "Si": 0.14}, "PBEsol": {"C": 2.73, "F": 0.02, "Si": 0.24}, "PBEsol on the mesh": {"C": 2.74, "F": 0.02, "Si": 0.24}}, "isotopes": {"¹⁹F": {"I": "1/2", "γ/2π_MHz/T": 40.078, "natural_abundance_percent": 100.0, "tests_on_radicals": {"with s-like spin": {"all_electron_a_in_HSE06_MHz": 999, "VASP's_error_percent": {"HSE06": -1, "r²SCAN": 7, "PBEsol": 0}}, "with pure p spin": {"all_electron_a_in_HSE06_MHz": 153, "VASP's_error_percent": {"HSE06": 32, "r²SCAN": 205, "PBEsol": 59}}, "VASP's_error_in_b_in_HSE06_percent": 1}}, "¹³C": {"I": "1/2", "γ/2π_MHz/T": 10.708, "natural_abundance_percent": 1.07, "tests_on_radicals": {"with s-like spin": {"all_electron_a_in_HSE06_MHz": 288, "VASP's_error_percent": {"HSE06": 1, "r²SCAN": 9, "PBEsol": 5}}, "with pure p spin": {"all_electron_a_in_HSE06_MHz": 83.2, "VASP's_error_percent": {"HSE06": 5, "r²SCAN": 40, "PBEsol": 19}}, "VASP's_error_in_b_in_HSE06_percent": 3}}, "²⁹Si": {"I": "1/2", "γ/2π_MHz/T": -8.465, "natural_abundance_percent": 4.6832, "tests_on_radicals": {"with s-like spin": {"all_electron_a_in_HSE06_MHz": -416, "VASP's_error_percent": {"HSE06": 1, "r²SCAN": -5, "PBEsol": 2}}, "with pure p spin": {"all_electron_a_in_HSE06_MHz": -145, "VASP's_error_percent": {"HSE06": 3, "r²SCAN": -15, "PBEsol": 8}}, "VASP's_error_in_b_in_HSE06_percent": -1}}}, "about_the_shells": "No symmetry was imposed on the runs. The approximate point group has those of the crystal's operations that keep the nearby atoms within 0.07 Å (0.2 Å in a flexible network, if its bonds match), and the main spins and their couplings within 15%, in HSE06 or on a mesh if one was run. Spins and tensors are averaged over it, since the supercell and its k-point often have less symmetry than the defect. Where they split like nuclei by more than that, the group found is too low. A shell is the nuclei of one element that lie about as far from the defect's middle and whose principal values match within about 5% of the largest, by symmetry or by chance. Its values are their mean, and its place, neighbours and axis are those of one of them. Only the defect's own atoms, those with the most spin and the most strongly coupled are given, and none that lies nearly as close to the defect's image in the next cell. The values are for one frozen structure, whose spin can be gathered on fewer atoms than ESR finds. A real centre that hops or tunnels between like distortions shows their average, and one on another of the host's sites may differ.", "approximate_point_group": "Cs", "shells": [{"nucleus": "¹⁹F", "count": 1, "role": "the defect's own", "place_Å": "0.89 -0.51 -0.23", "from_the_nearest_atom_with_the_most_spin_Å": 3.29, "neighbours": "2 Si at 1.89 to 1.90 Å", "spin_on_each_atom": {"HSE06": 0.022, "DD-PBE0": 0.023, "r²SCAN": 0.022, "PBEsol": 0.024, "PBEsol on the mesh": 0.023}, "spin_in_its_sphere_in_HSE06": {"p": 0.006}, "isotropic_a_MHz": {"PBEsol": 1.91, "PBEsol on the mesh": 8.44}, "core's_part_of_a_in_HSE06_MHz": -3.51, "axial_b_MHz": {"HSE06": 4.18, "DD-PBE0": 4.33, "r²SCAN": 4.62, "PBEsol": 4.44, "PBEsol on the mesh": 3.56}, "principal_values_in_HSE06_MHz": [13.2, 1.02, 0.37], "axis_of_b_in_HSE06": "0.85 -0.49 -0.21"}, {"nucleus": "¹³C", "count": 3, "role": "the one with the most spin in HSE06", "place_Å": "-0.88 0.51 2.35", "neighbours": "3 Si at 1.84 to 1.85 Å", "spin_on_each_atom": {"HSE06": 0.77, "DD-PBE0": 0.75, "r²SCAN": 0.762, "PBEsol": 0.686, "PBEsol on the mesh": 0.692}, "spin_in_its_sphere_in_HSE06": {"s": 0.027, "p": 0.364}, "isotropic_a_MHz": {"HSE06": 34.6, "DD-PBE0": 32.1, "r²SCAN": 52.2, "PBEsol": 28.0, "PBEsol on the mesh": 28.4}, "core's_part_of_a_in_HSE06_MHz": -24.5, "axial_b_MHz": {"HSE06": 21.4, "DD-PBE0": 21.1, "r²SCAN": 21.7, "PBEsol": 19.0, "PBEsol on the mesh": 19.2}, "principal_values_in_HSE06_MHz": [77.5, 13.3, 13.0], "axis_of_b_in_HSE06": "0.00 0.00 1.00"}, {"nucleus": "²⁹Si", "count": 1, "place_Å": "0.67 -0.38 2.77", "from_the_nearest_atom_with_the_most_spin_Å": 1.84, "neighbours": "4 C at 1.84 to 1.89 Å", "spin_on_each_atom": {"HSE06": 0.013, "DD-PBE0": 0.014, "r²SCAN": 0.009, "PBEsol": 0.017, "PBEsol on the mesh": 0.017}, "spin_in_its_sphere_in_HSE06": {"s": -0.004, "p": -0.008, "d": 0.013}, "isotropic_a_MHz": {"HSE06": 11.8, "DD-PBE0": 10.9, "r²SCAN": 12.0, "PBEsol": 8.93, "PBEsol on the mesh": 9.06}, "axial_b_MHz": {"HSE06": 0.28, "DD-PBE0": 0.24, "r²SCAN": 0.25, "PBEsol": 0.12, "PBEsol on the mesh": 0.13}, "principal_values_in_HSE06_MHz": [12.4, 11.7, 11.3], "axis_of_b_in_HSE06": "0.18 -0.10 0.98"}, {"nucleus": "²⁹Si", "count": 4, "place_Å": "0.66 3.19 0.25", "from_the_nearest_atom_with_the_most_spin_Å": 1.84, "neighbours": "4 C at 1.84 to 1.89 Å", "spin_on_each_atom": {"HSE06": 0.011, "DD-PBE0": 0.013, "r²SCAN": 0.008, "PBEsol": 0.016, "PBEsol on the mesh": 0.016}, "spin_in_its_sphere_in_HSE06": {"s": -0.004, "p": -0.008, "d": 0.012}, "isotropic_a_MHz": {"HSE06": 11.0, "DD-PBE0": 10.1, "r²SCAN": 11.1, "PBEsol": 8.34, "PBEsol on the mesh": 8.33}, "axial_b_MHz": {"HSE06": 0.23, "DD-PBE0": 0.2, "r²SCAN": 0.2, "PBEsol": 0.13, "PBEsol on the mesh": 0.13}, "principal_values_in_HSE06_MHz": [11.5, 11.0, 10.6], "axis_of_b_in_HSE06": "0.02 1.00 -0.07"}, {"nucleus": "²⁹Si", "count": 2, "place_Å": "-0.89 2.31 2.75", "from_the_nearest_atom_with_the_most_spin_Å": 1.85, "neighbours": "4 C at 1.85 to 1.90 Å", "spin_on_each_atom": {"HSE06": 0.011, "DD-PBE0": 0.012, "r²SCAN": 0.007, "PBEsol": 0.015, "PBEsol on the mesh": 0.015}, "spin_in_its_sphere_in_HSE06": {"s": -0.004, "p": -0.009, "d": 0.011}, "isotropic_a_MHz": {"HSE06": 11.1, "DD-PBE0": 10.2, "r²SCAN": 11.3, "PBEsol": 8.55, "PBEsol on the mesh": 8.61}, "axial_b_MHz": {"HSE06": -0.14, "DD-PBE0": -0.14, "r²SCAN": -0.08, "PBEsol": -0.12, "PBEsol on the mesh": -0.12}, "principal_values_in_HSE06_MHz": [11.3, 11.1, 10.8]}, {"nucleus": "²⁹Si", "count": 2, "place_Å": "-2.45 3.18 0.24", "from_the_nearest_atom_with_the_most_spin_Å": 1.85, "neighbours": "4 C at 1.85 to 1.90 Å", "spin_on_each_atom": {"HSE06": 0.01, "DD-PBE0": 0.011, "r²SCAN": 0.006, "PBEsol": 0.015, "PBEsol on the mesh": 0.015}, "spin_in_its_sphere_in_HSE06": {"s": -0.004, "p": -0.009, "d": 0.012}, "isotropic_a_MHz": {"HSE06": 11.0, "DD-PBE0": 10.2, "r²SCAN": 11.1, "PBEsol": 8.46, "PBEsol on the mesh": 8.54}, "axial_b_MHz": {"HSE06": 0.13, "DD-PBE0": 0.1, "r²SCAN": 0.1, "PBEsol": 0.04, "PBEsol on the mesh": 0.05}, "principal_values_in_HSE06_MHz": [11.3, 11.0, 10.9], "axis_of_b_in_HSE06": "0.00 0.96 -0.27"}, {"nucleus": "¹³C", "count": 2, "place_Å": "-2.43 4.97 -0.40", "from_the_nearest_atom_with_the_most_spin_Å": 2.91, "neighbours": "4 Si at 1.87 to 1.90 Å", "spin_on_each_atom": {"HSE06": 0.044, "DD-PBE0": 0.046, "r²SCAN": 0.047, "PBEsol": 0.053, "PBEsol on the mesh": 0.051}, "spin_in_its_sphere_in_HSE06": {"s": 0.003, "p": 0.025}, "isotropic_a_MHz": {"HSE06": 6.43, "DD-PBE0": 6.15, "r²SCAN": 7.39, "PBEsol": 5.65, "PBEsol on the mesh": 5.4}, "core's_part_of_a_in_HSE06_MHz": -1.56, "axial_b_MHz": {"HSE06": 1.62, "DD-PBE0": 1.69, "r²SCAN": 1.75, "PBEsol": 1.86, "PBEsol on the mesh": 1.8}, "principal_values_in_HSE06_MHz": [9.67, 4.86, 4.76], "axis_of_b_in_HSE06": "-0.28 0.95 -0.16"}, {"nucleus": "¹³C", "count": 2, "place_Å": "0.66 4.96 -0.40", "from_the_nearest_atom_with_the_most_spin_Å": 2.91, "neighbours": "4 Si at 1.88 to 1.89 Å", "spin_on_each_atom": {"HSE06": 0.042, "DD-PBE0": 0.044, "r²SCAN": 0.045, "PBEsol": 0.05, "PBEsol on the mesh": 0.051}, "spin_in_its_sphere_in_HSE06": {"s": 0.003, "p": 0.024}, "isotropic_a_MHz": {"HSE06": 6.45, "DD-PBE0": 6.16, "r²SCAN": 7.35, "PBEsol": 5.59, "PBEsol on the mesh": 5.67}, "core's_part_of_a_in_HSE06_MHz": -1.5, "axial_b_MHz": {"HSE06": 1.56, "DD-PBE0": 1.62, "r²SCAN": 1.67, "PBEsol": 1.71, "PBEsol on the mesh": 1.77}, "principal_values_in_HSE06_MHz": [9.57, 4.94, 4.83], "axis_of_b_in_HSE06": "0.28 0.95 -0.15"}], "zero_field_splitting": {"about": "It's for H = D(Sz² − S(S+1)/3) + E(Sx² − Sy²), and has only the electrons' magnetic dipole interaction, in one spin-polarised determinant. That leaves out spin–orbit coupling, which matters beside heavier atoms, or where two spins share one atom or a diatomic. It isn't corrected for spin contamination, which can change it by tens of per cent. A D or an E under about 150 MHz can be wholly the supercell's, and where E is near D/3, D's sign means little. Unless symmetry makes it zero, a small E beside a large D is rough, and is given only as a bound. It missed its check against 8 measured centres in diamond, SiC and h-BN: HSE06's median error in D's size was 42%, with 6 too large, and PBEsol's was 23%.", "D_MHz": {"HSE06": 1444, "DD-PBE0": 1368, "r²SCAN": 1499, "PBEsol": 1183}, "size_of_E_MHz": {"HSE06": 2, "DD-PBE0": 3, "r²SCAN": 1, "PBEsol": 0}, "axis_in_HSE06": "0.82 -0.47 -0.33"}, "agreement_between_methods": {"about": "Each is against HSE06. The overlap is 1 − Σ|s − s′|/Σ(|s| + |s′|) over all atoms, and is 1 where their spins are the same. The counts and the mean are over the shells above that have a principal value of 5 MHz or more in HSE06, and the mean is of the changes' sizes, in the principal value whose axis lies nearest to that of HSE06's largest.", "DD-PBE0": {"overlap_of_the_atoms'_spins": 0.98, "shells_with_the_same_sign_of_a": "8 of 8", "same_strongest_shell": true, "mean_change_in_the_largest_principal_value_percent": 6}, "r²SCAN": {"overlap_of_the_atoms'_spins": 0.98, "shells_with_the_same_sign_of_a": "8 of 8", "same_strongest_shell": true, "mean_change_in_the_largest_principal_value_percent": 9}, "PBEsol": {"overlap_of_the_atoms'_spins": 0.92, "shells_with_the_same_sign_of_a": "8 of 8", "same_strongest_shell": true, "mean_change_in_the_largest_principal_value_percent": 18}}, "host_crystal": {"space_group": "P6_3mc", "primitive_cell_Å": ["3.0779 0.0000 0.0000", "-1.5390 2.6655 0.0000", "0.0000 0.0000 10.0772"], "supercell_matrix": [[0, 4, 0], [2, -1, -1], [-5, -2, 0]], "nearest_image_Å": 12.3}, "run_times": ["a rough start in PBEsol or PBEsol+U, an HSE06 relaxation, and the couplings in HSE06 and then in the three other methods, and in PBEsol on a mesh, in VASP (159 atoms): 2,974 s on 16 vCPUs (Intel Xeon).", "a rough start in PBEsol or PBEsol+U and an HSE06 relaxation of the other state, in VASP (159 atoms): 2,881 s on 16 vCPUs (AMD EPYC)."]}